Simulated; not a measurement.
{"formula": "Li2Se", "space_group": "Fm-3m", "property": "refractive index and optical absorption", "method": {"name": "r²SCAN by independent particles, moved to HSE06's gap, without excitons, local fields, phonons or spin–orbit coupling", "program": "dft", "known_error": "In our tests on 54 crystals with direct gaps over 1.2 eV, it missed the refractive index measured below the gap by 3% on average, while Abbe numbers were about a quarter too high, and absorption near the edge was often only half the measured."}, "notes": ["The onsets share the error of HSE06's gap. In our tests on 150 semiconductors to which it gave 1 to 4 eV, HSE06 missed the measured gap by 0.3 eV on average, and was up to about 1 eV too narrow in ionic ones.", "The remaining notes are on the crystal's structure and ground state.", "The gap in r²SCAN is typically 20 to 30% too narrow, by our tests."], "caution": "Some of these results are doubtful; see the notes after them.", "values": {"refractive_index_at_long_wavelengths": 2.03, "electronic_permittivity": 4.13, "refractive_index_at_589_nm": 2.1, "abbe_number": 21, "onset_of_direct_absorption_at_1_per_μm_eV": 4.41, "onset_above_band_gap_eV": 0.59, "onset_of_direct_absorption_at_10_per_μm_eV": 5.19, "direct_absorption_at_589_nm_per_μm": 0, "efficiency_of_an_ideal_solar_cell_0.5_μm_thick_by_direct_absorption_percent": 0.0}, "structure": {"cell": {"a": 5.985}, "sites": [["Li", "8c", 0.25, 0.25, 0.25], ["Se", "4a", 0, 0, 0]], "relaxed_in": "r²SCAN", "starting_structure": "a measured one from the Crystallography Open Database"}, "ground_state": {"method": "r²SCAN", "program": "dft", "energy_above_hull_meV_per_atom": 0, "magnetic_order": "none"}, "notes_on_the_results": {"notes": ["Every transition is moved up by 0.29 eV, which makes the least direct gap 4.39 eV, as in HSE06. The band gap in HSE06 is 3.82 eV, and without phonons nothing is absorbed between the two.", "The transition across r²SCAN's least direct gap, at Γ, is allowed: its Kane energy 2|p|²/m is 10.58 eV, as a mean over polarisations. That is summed over the 3 transitions within about 0.03 eV of the lowest.", "Up to 11 eV, the mean ε₂, smoothed, has peaks of 11 at 6.9 eV and 12 at 7.5 eV.", "Spin–orbit coupling, which is left out, narrows the least direct gap by 0.14 eV, and may move the onsets by as much.", "The remaining notes are on the crystal's structure and ground state.", "Learned potentials relaxed some other structures of this formula and put them higher, and DFT didn't calculate them, so one may still be lower."]}, "run_times": {"this_property": ["HSE06 single point with band energies (3 atoms, 5×5×5 k-mesh, bands at 2 k-points): 6 s on 16 vCPUs (AMD EPYC).", "r²SCAN single point with independent-particle optics, 2 runs (3 atoms, 7×7×7 k-mesh): 2 s (1 k-point for the optics, 7 empty bands) and 4 s (12 empty bands) on 4 vCPUs (AMD EPYC).", "Together these used 2.0 vCPU-minutes."]}}